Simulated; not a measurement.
{"material": "amorphous Si₈₉Zr₁₁ oxynitride with 20% N", "nominal_atomic_percent": {"N": 12.9, "O": 51.61, "Si": 31.58, "Zr": 3.9}, "how_its_cells_were_made": "The learned potential PET-MAD-S 1.6 cooled 6 melts of about 99 atoms (starting temperature 4100 to 4400 K) at 90 to 97 K/ps, with its pressure corrected to DFT's, to 45% of their starting temperature, and then to 300 K in a few ps. VASP, in r²SCAN+rVV10 without spin, then relaxed each glass's atoms and volume at 0 K. Springs kept the hot anions from pairing. So fast a quench leaves more disorder than a real glass has, and the composition may really crystallise or unmix.", "cell": "Number 1 of 6. One cell's values scatter about the glass's.", "atoms_in_the_cell": {"N": 12, "O": 50, "Si": 30, "Zr": 4}, "structure": {"method": "A learned potential's quench, last relaxed in r²SCAN+rVV10 by our DFT code.", "cubic_cell_side_angstrom": 10.896, "positions_angstrom": {"N": [[10.78, 6.46, 8.09], [3.5, 5.99, 0.84], [2.49, 8.09, 7.93], [9.92, 0.21, 1.93], [1.27, 0.3, 8.1], [10.18, 5.64, 1.34], [3.16, 1.9, 9.84], [2.82, 4.02, 5.11], [8.02, 4.19, 0.2], [9.98, 7.83, 5.92], [4.91, 4.0, 10.06], [1.47, 9.44, 5.74]], "O": [[8.0, 7.79, 1.91], [5.42, 0.12, 4.87], [4.98, 4.38, 7.15], [8.25, 8.06, 7.83], [2.61, 3.52, 7.72], [4.34, 10.59, 8.61], [2.73, 8.17, 1.74], [1.28, 10.03, 2.79], [2.79, 10.59, 0.73], [3.87, 9.93, 3.17], [8.12, 0.89, 10.9], [5.34, 8.31, 8.19], [6.09, 8.71, 3.71], [10.6, 8.65, 9.11], [3.47, 1.74, 3.74], [7.16, 2.4, 6.43], [10.41, 10.8, 6.04], [5.47, 7.9, 1.34], [6.8, 10.2, 1.68], [8.61, 1.86, 4.6], [8.67, 6.64, 9.85], [6.82, 10.65, 7.69], [9.47, 1.3, 8.03], [10.59, 8.09, 1.92], [0.56, 2.71, 9.11], [9.07, 6.31, 3.68], [6.01, 2.46, 4.02], [5.52, 1.24, 0.24], [4.13, 8.93, 5.67], [9.01, 3.66, 2.78], [10.01, 9.46, 3.94], [3.82, 8.42, 10.3], [6.43, 9.86, 10.09], [2.72, 6.86, 5.44], [8.06, 9.7, 5.69], [7.32, 4.48, 4.66], [2.21, 4.42, 10.16], [9.13, 5.36, 6.22], [10.06, 2.58, 0.92], [1.4, 7.15, 10.31], [4.03, 6.14, 9.05], [7.09, 4.88, 8.58], [10.7, 0.51, 10.25], [0.64, 5.46, 5.58], [1.74, 5.8, 3.2], [1.65, 1.43, 5.61], [7.36, 7.07, 5.51], [4.3, 2.12, 6.12], [0.94, 2.69, 3.5], [5.82, 2.28, 8.71]], "Si": [[2.03, 5.53, 4.76], [9.66, 1.01, 0.48], [9.37, 6.9, 2.2], [1.15, 0.13, 6.43], [4.89, 9.58, 4.38], [10.47, 6.24, 6.44], [2.12, 3.1, 9.21], [6.64, 8.65, 2.18], [10.62, 9.69, 2.49], [10.67, 9.26, 5.38], [5.79, 9.86, 8.59], [3.69, 5.14, 10.32], [10.88, 1.21, 8.78], [4.81, 1.6, 4.66], [2.21, 2.49, 4.47], [7.96, 5.21, 9.89], [9.31, 4.13, 1.24], [1.01, 7.58, 8.82], [3.7, 3.57, 6.54], [9.48, 7.51, 8.72], [2.69, 9.79, 2.1], [3.99, 7.57, 0.83], [7.31, 2.88, 4.91], [5.75, 3.92, 8.52], [4.83, 2.26, 10.06], [8.19, 5.78, 4.95], [6.71, 0.13, 0.28], [3.96, 7.72, 8.81], [2.7, 8.31, 6.16], [8.28, 8.22, 6.19]], "Zr": [[1.35, 6.39, 1.31], [10.01, 2.02, 3.14], [8.21, 0.66, 6.63], [2.73, 10.8, 9.63]]}}, "density": {"method": "The volume that VASP's r²SCAN+rVV10 gave after the learned potential's quench.", "known_error": "It was 4% from the measured density (root mean square) in 45 oxide glasses and dense films.", "g_per_cm3": 2.79}, "thermal_conductivity": {"method": "Calculated by the harmonic theory of Allen and Feldman, in r²SCAN+rVV10 without spin, by our plane-wave PAW DFT code. That relaxed the cell's atoms again at its volume, to 0.003 eV/Å, and found its force constants by perturbation theory, at 500 eV and Γ. They were interpolated to 4×4×4 wavevectors, with the long-ranged forces of the Born charges. A mode's diffusivity sums its couplings to the others by the heat flux, and we gave that sum's delta function a Gaussian's standard deviation of 1.6 meV, which is four spacings of the lower half of the modes. The modes have Bose–Einstein statistics, and the structure is frozen at every temperature. Anharmonicity, the long free paths of sound waves, any electrons' heat and a film's interfaces are left out.", "known_error": "It usually reads low, and it failed its check on films. For about 55 bulk oxide glasses at room temperature, it gave a median 0.8 of the measured value, and 0.65 to 1.1 for eight in ten. About a quarter of those were measured as diffusivities, which we multiplied by our own heat capacities. For 19 oxide and nitride films the median was 0.8 too, but that range was 0.5 to 1.6, and it predicted the changes between one laboratory's films no better than assuming none. In–Zn and In–Ga–Zn oxides read 0.45 to 0.75, and no oxide of Hf or Zr could be checked. Other temperatures are nearly unchecked, and the cold values can be much lower still, as Si₃N₄'s was at 100 K.", "at_300_k_w_per_m_k": 0.851, "along_x_y_and_z_at_300_k_w_per_m_k": [0.93, 0.881, 0.743], "by_temperature_w_per_m_k": {"100 K": 0.41, "150 K": 0.578, "200 K": 0.697, "250 K": 0.784, "300 K": 0.851, "400 K": 0.946, "500 K": 1.01, "600 K": 1.05}}, "dielectric_response": {"method": "Perturbation theory in r²SCAN+rVV10 by our DFT code, on a shifted 2×2×2 mesh, with the ions' part from the harmonic modes at Γ. One soft mode can dominate that part in a cell.", "known_error": "These weren't themselves checked against measurements. In 356 oxide cells both constants were a median 2% above those of a method in VASP, whose static constant erred by about 25% against measured oxides. That one was 1.6 to 1.8 times too high for five of nine films with much La or Zr, and only 0.4 to 0.6 of the four highest measured constants, those of Nb₂O₅, SrTa₂O₆, LaLuO₃ and a bismuth borate.", "electronic_dielectric_constant": 2.78, "static_dielectric_constant": 5.77, "mean_born_charges_e": {"N": -2.08, "O": -1.79, "Si": 3.24, "Zr": 4.39}}, "run_times": ["r²SCAN+rVV10 relaxation, perturbation theory with a field and Allen–Feldman sums in our DFT code (96 atoms): 342 s on 16 vCPUs (AMD EPYC)."]}